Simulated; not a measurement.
{"material": "amorphous Hf₀.₉Ga₀.₁O₁.₄₂N₀.₃₅ on GaP", "family": "amorphous insulators on silicon, germanium and other cubic channels", "design": {"channel": "GaP", "host": "Hf", "guest": "Ga", "share": 0.1, "nitrogen": 0.2}, "what": "one periodic stack of amorphous Hf₀.₉Ga₀.₁O₁.₄₂N₀.₃₅ and GaP(001), with two interfaces", "formula": "Ga52Hf39N18O69P40", "method": "A stack is periodic, with two abrupt interfaces on GaP(001), and has no native oxide, interlayer, hydrogen or fixed charge. Both of the channel's faces end in Ga. The insulator has just enough extra anions to take the electrons of the faces' cut bonds. The insulator was melted and quenched between the faces by the learned potential PET-MAD, with every mass set to 25 u, under restraints that keep the channel whole, its back bonds free of anions, the anions apart and the film unpolarised. Then r²SCAN relaxed it for up to about eight steps at one k-point, with the channel's inner planes held, and lined up the two sides by the potentials at their atoms. The insulator's edges are medians over 6 cells of the glass alone, which PET-MAD quenched and r²SCAN relaxed. They are from PBE0 with 1/ε∞ of exact exchange, in one snapshot of PET-MAD's zero-point and 300 K vibrations. The channel's edges are HSE06's at r²SCAN's lattice, with the valence edge raised as spin–orbit coupling raises r²SCAN's. The code is our DFT code, but for the channel's lattice and spin–orbit shift and the glass's ε∞, which are VASP's.", "check_against_measurements": {"summary": "This method failed its check, against internal photoemission from one group on 12 channels and photoemission from seven groups on silicon. Between channels, a change in the insulator's conduction edge over the channel's valence edge was 0.68 eV off (root mean square), where 0.5 was allowed and predicting no change gives 0.70. A change of insulator was 0.69 eV off for electrons, against 0.64, and 0.87 for holes, against 0.92. Without silica, both were about twice as far off as predicting no change. Against internal photoemission, the conduction edges of insulators other than silica lay 0.5 eV too low on silicon, on average, and 0.5 eV too high on germanium. Barriers for holes were 0.7 eV too high on average, and Al₂O₃'s and HfO₂'s on silicon 0.9 to 2.3 eV too high. Nine of the alloy channels weren't compared, SiGe among them. The channel's gap, which the barrier for electrons subtracts, is unchecked, as are the density, the permittivity and the bonds.", "properties": {}}, "caveats": ["The potential feels no long-range field, and it sets where the ions near the interface end up, and so the interface's dipole. Melting eight pairs again in r²SCAN moved their mean barriers by up to 0.7 eV, and the standard errors leave that out.", "A stack has a gap if r²SCAN gives it over 0.3 eV at its one k-point. The others are averaged in, and the mean is unsound if they are the majority.", "By our own rule, a cell is partly crystallised if its cations' strongest Bragg peak is over half a perfect crystal's. Glassy ones have 0.15 to 0.4 of it, and some lie between.", "The hybrid's gaps of these glasses can miss those of real films by about 2 eV either way. Silica's is 9.9 eV against a measured 8.9 (Afanas'ev and Stesmans, 2000)."], "this_stack": {"electron_barrier_ev": 0.607, "hole_barrier_ev": 1.906, "r2scan_gap_at_one_k_point_ev": 2.114}, "mean_of_all_stacks": {"electron_barrier_ev": 0.871, "hole_barrier_ev": 1.639, "percent_with_a_gap": 100.0}, "partly_crystallised": false, "strongest_bragg_peak_of_the_cations": 0.197, "mean_atom_of_the_channel_faces": {"bonds_to_insulator_anions": 2.125, "bonds_to_insulator_cations": 0.125, "bonds_along_the_face": 0.0, "share_with_under_four_bonds": 0.0}, "largest_force_left_ev_angstrom": 0.098, "quench_ps": 13.8, "structure_from_learned_potential": {"lattice_angstrom": [[10.9, 0.0, 0.0], [0.0, 10.9, 0.0], [0.0, 0.0, 29.98]], "sites_fractional": [["Ga", 0.9598, 0.9862, 0.4459], ["Ga", 0.3001, 0.2757, 0.4589], ["Ga", 0.0089, 0.5037, 0.4584], ["Ga", 0.2235, 0.7563, 0.473], ["Ga", 0.4776, 0.9561, 0.449], ["Ga", 0.7841, 0.3053, 0.4608], ["Ga", 0.5135, 0.5447, 0.457], ["Ga", 0.7445, 0.7437, 0.4572], ["P", 0.1345, 0.3693, 0.4145], ["P", 0.3831, 0.1233, 0.4135], ["P", 0.121, 0.8732, 0.4135], ["P", 0.3626, 0.6384, 0.4126], ["P", 0.6269, 0.3914, 0.4152], ["P", 0.8608, 0.1407, 0.4082], ["P", 0.6292, 0.8662, 0.4053], ["P", 0.8819, 0.6272, 0.4116], ["Ga", 0.0037, 0.2496, 0.3651], ["Ga", 0.2464, 0.9992, 0.3659], ["Ga", 0.0016, 0.751, 0.3645], ["Ga", 0.2535, 0.502, 0.3666], ["Ga", 0.5086, 0.2562, 0.3663], ["Ga", 0.7475, 0.0036, 0.3628], ["Ga", 0.4945, 0.7442, 0.3635], ["Ga", 0.7534, 0.5035, 0.3652], ["P", 0.125, 0.125, 0.3181], ["P", 0.375, 0.375, 0.3181], ["P", 0.125, 0.625, 0.3181], ["P", 0.375, 0.875, 0.3181], ["P", 0.625, 0.125, 0.3181], ["P", 0.875, 0.375, 0.3181], ["P", 0.625, 0.625, 0.3181], ["P", 0.875, 0.875, 0.3181], ["Ga", 0.0, 0.0, 0.2727], ["Ga", 0.25, 0.25, 0.2727], ["Ga", 0.0, 0.5, 0.2727], ["Ga", 0.25, 0.75, 0.2727], ["Ga", 0.5, 0.0, 0.2727], ["Ga", 0.75, 0.25, 0.2727], ["Ga", 0.5, 0.5, 0.2727], ["Ga", 0.75, 0.75, 0.2727], ["P", 0.125, 0.375, 0.2272], ["P", 0.375, 0.125, 0.2272], ["P", 0.125, 0.875, 0.2272], ["P", 0.375, 0.625, 0.2272], ["P", 0.625, 0.375, 0.2272], ["P", 0.875, 0.125, 0.2272], ["P", 0.625, 0.875, 0.2272], ["P", 0.875, 0.625, 0.2272], ["Ga", 0.0, 0.25, 0.1818], ["Ga", 0.25, 0.0, 0.1818], ["Ga", 0.0, 0.75, 0.1818], ["Ga", 0.25, 0.5, 0.1818], ["Ga", 0.5, 0.25, 0.1818], ["Ga", 0.75, 0.0, 0.1818], ["Ga", 0.5, 0.75, 0.1818], ["Ga", 0.75, 0.5, 0.1818], ["P", 0.125, 0.125, 0.1363], ["P", 0.375, 0.375, 0.1363], ["P", 0.125, 0.625, 0.1363], ["P", 0.375, 0.875, 0.1363], ["P", 0.625, 0.125, 0.1363], ["P", 0.875, 0.375, 0.1363], ["P", 0.625, 0.625, 0.1363], ["P", 0.875, 0.875, 0.1363], ["Ga", 0.0045, 0.9951, 0.092], ["Ga", 0.2523, 0.2484, 0.0895], ["Ga", 0.9992, 0.4994, 0.0916], ["Ga", 0.2597, 0.7416, 0.0924], ["Ga", 0.5069, 0.9938, 0.0874], ["Ga", 0.7549, 0.2429, 0.0931], ["Ga", 0.4973, 0.499, 0.0908], ["Ga", 0.7499, 0.7534, 0.0895], ["P", 0.1174, 0.3713, 0.0458], ["P", 0.379, 0.1268, 0.0427], ["P", 0.1367, 0.8682, 0.0492], ["P", 0.3686, 0.6139, 0.0427], ["P", 0.6336, 0.3744, 0.0506], ["P", 0.8714, 0.1101, 0.047], ["P", 0.6245, 0.8584, 0.0395], ["P", 0.8824, 0.6304, 0.0449], ["Ga", 0.9742, 0.2557, 0.0062], ["Ga", 0.2841, 0.9607, 0.0042], ["Ga", 0.035, 0.7297, 0.0031], ["Ga", 0.2196, 0.5085, 0.9981], ["Ga", 0.5311, 0.242, 0.0044], ["Ga", 0.7458, 0.995, 0.9967], ["Ga", 0.4849, 0.7237, 0.9896], ["Ga", 0.7562, 0.4988, 0.0055], ["N", 0.0893, 0.0209, 0.5765], ["O", 0.0142, 0.6331, 0.8334], ["O", 0.9933, 0.1895, 0.9463], ["Hf", 0.772, 0.2434, 0.6291], ["Hf", 0.6638, 0.3613, 0.7385], ["Hf", 0.7662, 0.8528, 0.7801], ["Hf", 0.0138, 0.9993, 0.9296], ["O", 0.3772, 0.8452, 0.4827], ["O", 0.7458, 0.2025, 0.506], ["O", 0.875, 0.8569, 0.4811], ["Hf", 0.8768, 0.3213, 0.9152], ["Hf", 0.5956, 0.1343, 0.913], ["N", 0.5044, 0.4635, 0.7703], ["Ga", 0.1556, 0.949, 0.8237], ["N", 0.6095, 0.667, 0.492], ["O", 0.5761, 0.949, 0.9008], ["O", 0.13, 0.7304, 0.7011], ["Hf", 0.5659, 0.7666, 0.6854], ["Hf", 0.6685, 0.1054, 0.8007], ["N", 0.1853, 0.9457, 0.6518], ["N", 0.7649, 0.5045, 0.7873], ["O", 0.4398, 0.7149, 0.8337], ["N", 0.207, 0.8343, 0.7794], ["N", 0.7897, 0.2411, 0.7738], ["N", 0.3224, 0.4546, 0.5899], ["Hf", 0.8173, 0.5749, 0.8585], ["O", 0.8785, 0.0513, 0.656], ["O", 0.0278, 0.3821, 0.774], ["O", 0.188, 0.3112, 0.7078], ["O", 0.6276, 0.5829, 0.9763], ["O", 0.9023, 0.5684, 0.6047], ["O", 0.8714, 0.7161, 0.8986], ["Hf", 0.7192, 0.5554, 0.6302], ["N", 0.8856, 0.4198, 0.4919], ["Ga", 0.347, 0.6594, 0.882], ["Hf", 0.0701, 0.1856, 0.5442], ["N", 0.8251, 0.9683, 0.9405], ["O", 0.5538, 0.187, 0.8448], ["O", 0.5118, 0.1971, 0.5477], ["Hf", 0.3675, 0.1683, 0.5804], ["N", 0.4001, 0.8676, 0.9717], ["O", 0.3488, 0.5119, 0.6789], ["Hf", 0.274, 0.3565, 0.6478], ["Hf", 0.21, 0.1566, 0.7515], ["O", 0.2005, 0.0164, 0.9483], ["Hf", 0.8717, 0.1347, 0.7187], ["N", 0.9388, 0.4106, 0.8587], ["O", 0.9597, 0.589, 0.7162], ["O", 0.7186, 0.7431, 0.8339], ["Hf", 0.4022, 0.8705, 0.7928], ["Hf", 0.7621, 0.9137, 0.6193], ["Ga", 0.794, 0.5931, 0.7318], ["O", 0.1133, 0.6138, 0.9652], ["O", 0.0491, 0.9106, 0.8716], ["O", 0.2494, 0.2364, 0.5226], ["O", 0.6223, 0.546, 0.8583], ["O", 0.5737, 0.9643, 0.5013], ["N", 0.7275, 0.3951, 0.5955], ["O", 0.674, 0.1002, 0.6095], ["O", 0.6825, 0.2136, 0.6912], ["Hf", 0.5203, 0.7987, 0.5298], ["Hf", 0.5012, 0.1093, 0.6944], ["O", 0.377, 0.7349, 0.5654], ["O", 0.1063, 0.4898, 0.6538], ["Hf", 0.5859, 0.6285, 0.7975], ["O", 0.2975, 0.3941, 0.9649], ["O", 0.2873, 0.2916, 0.7918], ["O", 0.7624, 0.0121, 0.7464], ["Hf", 0.3503, 0.9473, 0.9138], ["O", 0.2018, 0.5527, 0.7778], ["Hf", 0.0289, 0.4097, 0.7056], ["O", 0.2036, 0.5689, 0.8773], ["Hf", 0.8935, 0.4182, 0.5595], ["Hf", 0.0747, 0.7139, 0.8983], ["Hf", 0.7469, 0.874, 0.8898], ["O", 0.0795, 0.3848, 0.5496], ["O", 0.1766, 0.3148, 0.8755], ["O", 0.1519, 0.5884, 0.4926], ["O", 0.571, 0.9461, 0.7906], ["O", 0.9212, 0.2389, 0.5841], ["O", 0.0305, 0.8283, 0.953], ["Hf", 0.0712, 0.0798, 0.6415], ["Hf", 0.9713, 0.9024, 0.5403], ["O", 0.1728, 0.2223, 0.6133], ["Hf", 0.5732, 0.4895, 0.9199], ["O", 0.5463, 0.6257, 0.6351], ["O", 0.5384, 0.2102, 0.7575], ["O", 0.7649, 0.4747, 0.9151], ["O", 0.3678, 0.9917, 0.5762], ["Hf", 0.4518, 0.3175, 0.8108], ["O", 0.8174, 0.9856, 0.5599], ["N", 0.4072, 0.214, 0.6494], ["O", 0.9361, 0.8155, 0.7716], ["O", 0.1832, 0.6988, 0.6118], ["O", 0.6255, 0.8522, 0.5811], ["O", 0.7532, 0.2119, 0.8941], ["O", 0.8642, 0.3725, 0.982], ["O", 0.9133, 0.2899, 0.6793], ["Hf", 0.3645, 0.6221, 0.6183], ["O", 0.377, 0.417, 0.4843], ["O", 0.0532, 0.1062, 0.7156], ["O", 0.0091, 0.0659, 0.4986], ["N", 0.724, 0.479, 0.6907], ["O", 0.7761, 0.9848, 0.8378], ["O", 0.3832, 0.7818, 0.661], ["O", 0.1424, 0.8228, 0.5268], ["Hf", 0.2293, 0.8779, 0.5859], ["O", 0.5843, 0.9475, 0.677], ["Hf", 0.6575, 0.0879, 0.5402], ["Hf", 0.2403, 0.4522, 0.5295], ["Hf", 0.3565, 0.5575, 0.7417], ["O", 0.7438, 0.7477, 0.6549], ["O", 0.9416, 0.8179, 0.6045], ["Hf", 0.2646, 0.8638, 0.7027], ["Hf", 0.1206, 0.447, 0.8339], ["O", 0.3266, 0.9659, 0.8443], ["O", 0.6307, 0.1181, 0.9794], ["O", 0.427, 0.4017, 0.8716], ["O", 0.5349, 0.3141, 0.9444], ["O", 0.2458, 0.7912, 0.8976], ["N", 0.6806, 0.721, 0.7432], ["O", 0.4492, 0.6274, 0.9288], ["Ga", 0.8738, 0.3673, 0.8016], ["Hf", 0.3218, 0.3, 0.9125], ["N", 0.439, 0.723, 0.7443], ["Hf", 0.0775, 0.7044, 0.7671], ["Hf", 0.0294, 0.6685, 0.6427], ["O", 0.1195, 0.0991, 0.8031], ["N", 0.3489, 0.0273, 0.7332], ["O", 0.4027, 0.1313, 0.917]]}, "structure_after_r2scan": {"lattice_angstrom": [[10.9, 0.0, 0.0], [0.0, 10.9, 0.0], [0.0, 0.0, 29.98]], "sites_fractional": [["Ga", 0.9583, 0.9863, 0.4453], ["Ga", 0.2976, 0.2732, 0.458], ["Ga", 0.0083, 0.5025, 0.4563], ["Ga", 0.2178, 0.7535, 0.4723], ["Ga", 0.4718, 0.9535, 0.4483], ["Ga", 0.7815, 0.3027, 0.4576], ["Ga", 0.5098, 0.5407, 0.4555], ["Ga", 0.7403, 0.7437, 0.4553], ["P", 0.1337, 0.3673, 0.4131], ["P", 0.3817, 0.1223, 0.4126], ["P", 0.1189, 0.8734, 0.4131], ["P", 0.36, 0.6374, 0.4117], ["P", 0.6243, 0.3903, 0.4136], ["P", 0.8608, 0.1401, 0.407], ["P", 0.6258, 0.8674, 0.4044], ["P", 0.8799, 0.6266, 0.4106], ["Ga", 0.0037, 0.2493, 0.3644], ["Ga", 0.2458, 0.9986, 0.3658], ["Ga", 0.0005, 0.7506, 0.3642], ["Ga", 0.2526, 0.5007, 0.366], ["Ga", 0.5073, 0.2551, 0.3658], ["Ga", 0.7467, 0.0027, 0.3625], ["Ga", 0.4931, 0.7429, 0.3632], ["Ga", 0.7523, 0.5028, 0.3647], ["P", 0.125, 0.125, 0.3181], ["P", 0.375, 0.375, 0.3181], ["P", 0.125, 0.625, 0.3181], ["P", 0.375, 0.875, 0.3181], ["P", 0.625, 0.125, 0.3181], ["P", 0.875, 0.375, 0.3181], ["P", 0.625, 0.625, 0.3181], ["P", 0.875, 0.875, 0.3181], ["Ga", 0.0, 0.0, 0.2727], ["Ga", 0.25, 0.25, 0.2727], ["Ga", 0.0, 0.5, 0.2727], ["Ga", 0.25, 0.75, 0.2727], ["Ga", 0.5, 0.0, 0.2727], ["Ga", 0.75, 0.25, 0.2727], ["Ga", 0.5, 0.5, 0.2727], ["Ga", 0.75, 0.75, 0.2727], ["P", 0.125, 0.375, 0.2272], ["P", 0.375, 0.125, 0.2272], ["P", 0.125, 0.875, 0.2272], ["P", 0.375, 0.625, 0.2272], ["P", 0.625, 0.375, 0.2272], ["P", 0.875, 0.125, 0.2272], ["P", 0.625, 0.875, 0.2272], ["P", 0.875, 0.625, 0.2272], ["Ga", 0.0, 0.25, 0.1818], ["Ga", 0.25, 0.0, 0.1818], ["Ga", 0.0, 0.75, 0.1818], ["Ga", 0.25, 0.5, 0.1818], ["Ga", 0.5, 0.25, 0.1818], ["Ga", 0.75, 0.0, 0.1818], ["Ga", 0.5, 0.75, 0.1818], ["Ga", 0.75, 0.5, 0.1818], ["P", 0.125, 0.125, 0.1363], ["P", 0.375, 0.375, 0.1363], ["P", 0.125, 0.625, 0.1363], ["P", 0.375, 0.875, 0.1363], ["P", 0.625, 0.125, 0.1363], ["P", 0.875, 0.375, 0.1363], ["P", 0.625, 0.625, 0.1363], ["P", 0.875, 0.875, 0.1363], ["Ga", 0.0015, 0.9987, 0.0914], ["Ga", 0.2496, 0.2508, 0.0892], ["Ga", 0.9971, 0.5011, 0.091], ["Ga", 0.2571, 0.7444, 0.0919], ["Ga", 0.5045, 0.9965, 0.0871], ["Ga", 0.7524, 0.2458, 0.0922], ["Ga", 0.4955, 0.5014, 0.0902], ["Ga", 0.7471, 0.7553, 0.089], ["P", 0.1147, 0.374, 0.0442], ["P", 0.3777, 0.1311, 0.0415], ["P", 0.1355, 0.8734, 0.0485], ["P", 0.3668, 0.6183, 0.0412], ["P", 0.6319, 0.3786, 0.0488], ["P", 0.8697, 0.1145, 0.0448], ["P", 0.6216, 0.8622, 0.038], ["P", 0.8791, 0.6324, 0.0441], ["Ga", 0.9692, 0.2633, 0.0029], ["Ga", 0.2817, 0.9667, 0.0028], ["Ga", 0.0311, 0.7355, 0.0031], ["Ga", 0.2161, 0.5139, 0.9969], ["Ga", 0.5281, 0.248, 0.0019], ["Ga", 0.7409, 0.0016, 0.9943], ["Ga", 0.4804, 0.7316, 0.9876], ["Ga", 0.7525, 0.5038, 0.0024], ["N", 0.0861, 0.0129, 0.5764], ["O", 0.0136, 0.6422, 0.8332], ["O", 0.9859, 0.1958, 0.9429], ["Hf", 0.7656, 0.2454, 0.6263], ["Hf", 0.6588, 0.3727, 0.7364], ["Hf", 0.7652, 0.8567, 0.7765], ["Hf", 0.0067, 0.0053, 0.9287], ["O", 0.3701, 0.8444, 0.4814], ["O", 0.7362, 0.2008, 0.5021], ["O", 0.8735, 0.8548, 0.4782], ["Hf", 0.8676, 0.3237, 0.9111], ["Hf", 0.5875, 0.1418, 0.91], ["N", 0.4989, 0.4747, 0.766], ["Ga", 0.1462, 0.9555, 0.8225], ["N", 0.6034, 0.6672, 0.489], ["O", 0.5748, 0.9582, 0.8964], ["O", 0.1842, 0.6804, 0.7109], ["Hf", 0.5582, 0.7708, 0.6812], ["Hf", 0.6691, 0.1141, 0.801], ["N", 0.15, 0.9094, 0.654], ["N", 0.7613, 0.5161, 0.7832], ["O", 0.4312, 0.724, 0.8303], ["N", 0.1943, 0.8419, 0.7775], ["N", 0.788, 0.2506, 0.7709], ["N", 0.3171, 0.4469, 0.5882], ["Hf", 0.8087, 0.5818, 0.8564], ["O", 0.8706, 0.0482, 0.6539], ["O", 0.0217, 0.4139, 0.7702], ["O", 0.1744, 0.3141, 0.7058], ["O", 0.6246, 0.5876, 0.9728], ["O", 0.8966, 0.5688, 0.5991], ["O", 0.8655, 0.7196, 0.897], ["Hf", 0.7123, 0.5565, 0.6271], ["N", 0.8813, 0.4187, 0.4882], ["Ga", 0.3398, 0.667, 0.8793], ["Hf", 0.0673, 0.1811, 0.5454], ["N", 0.8191, 0.973, 0.9381], ["O", 0.5475, 0.1986, 0.8415], ["O", 0.4988, 0.1881, 0.545], ["Hf", 0.359, 0.1596, 0.5804], ["N", 0.395, 0.8738, 0.9684], ["O", 0.3454, 0.5038, 0.6766], ["Hf", 0.2662, 0.3522, 0.6466], ["Hf", 0.204, 0.1572, 0.7486], ["O", 0.194, 0.0233, 0.9474], ["Hf", 0.8626, 0.1407, 0.7165], ["N", 0.9324, 0.4179, 0.856], ["O", 0.9564, 0.6077, 0.7052], ["O", 0.7167, 0.7506, 0.8303], ["Hf", 0.3981, 0.8856, 0.7907], ["Hf", 0.7515, 0.9144, 0.6168], ["Ga", 0.792, 0.6065, 0.7275], ["O", 0.1081, 0.6204, 0.9647], ["O", 0.0394, 0.9213, 0.8705], ["O", 0.244, 0.2344, 0.521], ["O", 0.6152, 0.5591, 0.8556], ["O", 0.5684, 0.9592, 0.5], ["N", 0.7223, 0.3965, 0.5918], ["O", 0.6692, 0.1018, 0.6061], ["O", 0.6794, 0.2172, 0.6887], ["Hf", 0.5121, 0.7936, 0.5283], ["Hf", 0.5, 0.1112, 0.6936], ["O", 0.3689, 0.7201, 0.5613], ["O", 0.0953, 0.4828, 0.6478], ["Hf", 0.5766, 0.6366, 0.7941], ["O", 0.2935, 0.4037, 0.9617], ["O", 0.2847, 0.29, 0.7867], ["O", 0.7563, 0.0188, 0.7449], ["Hf", 0.3391, 0.956, 0.912], ["O", 0.2137, 0.5564, 0.7863], ["Hf", 0.0183, 0.416, 0.7011], ["O", 0.1964, 0.5725, 0.8798], ["Hf", 0.8879, 0.4148, 0.5556], ["Hf", 0.0694, 0.7171, 0.8996], ["Hf", 0.7432, 0.8808, 0.8866], ["O", 0.0736, 0.3816, 0.5472], ["O", 0.1743, 0.3173, 0.8723], ["O", 0.1489, 0.5837, 0.4897], ["O", 0.5656, 0.958, 0.7893], ["O", 0.9121, 0.2364, 0.5805], ["O", 0.0258, 0.8346, 0.9527], ["Hf", 0.0599, 0.0625, 0.6421], ["Hf", 0.9647, 0.8996, 0.5386], ["O", 0.1682, 0.2109, 0.6124], ["Hf", 0.5652, 0.4971, 0.9167], ["O", 0.5393, 0.622, 0.6338], ["O", 0.536, 0.2187, 0.7548], ["O", 0.7545, 0.4745, 0.9108], ["O", 0.3571, 0.9826, 0.5787], ["Hf", 0.4452, 0.3274, 0.8066], ["O", 0.8072, 0.9795, 0.5566], ["N", 0.4022, 0.2095, 0.6486], ["O", 0.9295, 0.8048, 0.7636], ["O", 0.1764, 0.6865, 0.61], ["O", 0.6145, 0.8472, 0.5802], ["O", 0.7481, 0.2112, 0.8874], ["O", 0.8603, 0.3797, 0.9779], ["O", 0.9082, 0.291, 0.6754], ["Hf", 0.3577, 0.6147, 0.6166], ["O", 0.3743, 0.4151, 0.4822], ["O", 0.0455, 0.1093, 0.7126], ["O", 0.0052, 0.0653, 0.4985], ["N", 0.7263, 0.4828, 0.6877], ["O", 0.7782, 0.9881, 0.834], ["O", 0.3757, 0.7869, 0.6548], ["O", 0.1363, 0.8166, 0.526], ["Hf", 0.2199, 0.8657, 0.5863], ["O", 0.5832, 0.9511, 0.6731], ["Hf", 0.65, 0.0876, 0.5374], ["Hf", 0.2364, 0.4463, 0.528], ["Hf", 0.3376, 0.5757, 0.7373], ["O", 0.7374, 0.7472, 0.6514], ["O", 0.9338, 0.8127, 0.6006], ["Hf", 0.2623, 0.8544, 0.7028], ["Hf", 0.1171, 0.4551, 0.8342], ["O", 0.317, 0.9758, 0.842], ["O", 0.6266, 0.1243, 0.976], ["O", 0.4206, 0.4111, 0.868], ["O", 0.53, 0.3204, 0.9413], ["O", 0.2374, 0.7988, 0.8941], ["N", 0.6721, 0.7289, 0.7395], ["O", 0.4435, 0.6366, 0.9259], ["Ga", 0.8711, 0.3802, 0.798], ["Hf", 0.3186, 0.3086, 0.9098], ["N", 0.4312, 0.738, 0.7404], ["Hf", 0.0785, 0.7004, 0.7691], ["Hf", 0.0157, 0.6635, 0.6375], ["O", 0.1108, 0.1042, 0.7995], ["N", 0.3438, 0.0244, 0.731], ["O", 0.3956, 0.1383, 0.9136]]}, "definitions": "The barrier for holes is the channel's valence edge less the insulator's, and that for electrons is the insulator's conduction edge less the channel's. By our own rule, the glass's valence edge passes over one filled level for every 20 anions, which in oxides usually puts it 0.2 to 0.7 eV under the highest, and with nitrogen can put it further. Its conduction edge passes over up to as many empty levels that are spread over fewer than ten atoms.", "run_times": ["r²SCAN and HSE06 on the channel's crystal in our DFT code (8 atoms): 15 s on 16 vCPUs (AMD EPYC).", "melt, quench and vibrations of the glass with PET-MAD, 6 runs (108 atoms): 1,229 to 2,431 s each on 4 vCPUs (AMD EPYC, Intel Xeon).", "r²SCAN relaxation of the glass in our DFT code, 6 runs (108 atoms): 190 to 1,023 s each on 16 vCPUs (AMD EPYC, Intel Xeon).", "levels of the glass in our DFT code, once with HSE06 and twice with dielectric-dependent PBE0, 6 runs (108 atoms): 527 to 1,532 s each on 16 vCPUs (AMD EPYC, Intel Xeon).", "melt and quench of the insulator on the channel with PET-MAD, 10 runs (218 atoms): 523 to 1,389 s each on 16 vCPUs (AMD EPYC, Intel Xeon).", "r²SCAN relaxation of the stack in our DFT code, 10 runs (218 atoms): 159 to 808 s each on 16 vCPUs (Intel Xeon)."]}